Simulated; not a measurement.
{"formula": "Rb2Mn(SeO4)2·6H2O", "space_group": "P2_1/c", "property": "magnetic ordering temperature, exchange couplings and magnons", "method": {"name": "r²SCAN+U (U = 1.7 eV on Mn) fit to collinear orders' energies, with a classical Monte Carlo", "program": "The DFT code and UppASD 6.0.2", "known_error": "On oxides and fluorides with a U it was mostly too low, and came within a quarter of the measured ordering temperature for 7 of 9 in our first test but only 1 of 11 in a second, where it gave 0.1 to 2 times the measured one, and it was far too high for a ferromagnetic iodide."}, "notes": ["These values belong to the calculated collinear order, which may well not be the real one, and another order would have others.", "The couplings are from the energies of collinear orders, with the relaxed crystal held. 13 runs were made, in cells of up to 124 atoms. The k-meshes have 6 to 12 points.", "The model leaves out anisotropy, which can hold a collinear order against a small gain.", "The Curie–Weiss temperature is much rougher than an ordering temperature, and can have the wrong sign where couplings compete.", "A coupling's neighbours are the number of such pairs that an atom of its first site has, on average.", "With the same couplings, quantum spins S would have mean-field and Curie–Weiss temperatures (S + 1)/S times as large as these classical ones.", "With a U the couplings and magnons may still be too strong. Classical spins order too low, which can hide that in the temperature.", "The remaining notes are on the crystal's structure and ground state.", "In our tests on oxides of divalent Mn or Ni, the gap in r²SCAN with a U was mostly too narrow, by up to 1.8 eV.", "r²SCAN+U can choose the wrong magnetic order, or give one to a crystal that really has none."], "caution": "Some of these results are doubtful; see the notes after them.", "structure": {"cell": {"a": 6.392, "b": 12.702, "c": 9.399, "beta": 104.88}, "sites": [["Rb", "4e", 0.3427, 0.156, 0.6361], ["Mn", "2a", 0, 0, 0], ["H", "4e", 0.0082, 0.6884, 0.6518], ["H", "4e", 0.0749, 0.5996, 0.7718], ["H", "4e", 0.0994, 0.1265, 0.2492], ["H", "4e", 0.3203, 0.0908, 0.2167], ["H", "4e", 0.3347, 0.643, 0.5244], ["H", "4e", 0.345, 0.5615, 0.4014], ["Se", "4e", 0.2713, 0.6357, 0.093], ["O", "4e", 0.0217, 0.1151, 0.826], ["O", "4e", 0.0397, 0.678, 0.12], ["O", "4e", 0.1706, 0.1126, 0.1704], ["O", "4e", 0.2293, 0.5661, 0.9411], ["O", "4e", 0.3017, 0.5695, 0.4938], ["O", "4e", 0.3997, 0.5605, 0.2315], ["O", "4e", 0.4294, 0.7368, 0.0847]], "relaxed_in": "r²SCAN+U (U = 1.7 eV on Mn)", "starting_structure": "a measured one from the Crystallography Open Database"}, "values": {"curie_temperature_K": null, "mean_field_temperature_K": null, "curie_weiss_temperature_K": 0.15, "model_keeps_the_order": false, "magnon_bandwidth_meV": null, "mean_spins_with_what_they_induce_μB": {"Mn": 5.0}, "chief_couplings": [{"pair": "Mn–Mn", "distance_Å": 6.39, "neighbours": 2, "J_meV": 0.02}, {"pair": "Mn–Mn", "distance_Å": 7.9, "neighbours": 4, "J_meV": 0.0}, {"pair": "Mn–Mn", "distance_Å": 9.37, "neighbours": 4, "J_meV": 0.0}, {"pair": "Mn–Mn", "distance_Å": 9.4, "neighbours": 2, "J_meV": 0.0}]}, "ground_state": {"method": "r²SCAN+U", "program": "dft", "energy_above_hull_meV_per_atom": 0, "magnetic_order": "ferromagnetic", "kind_of_order_is_decided_in_this_method": false}, "notes_on_the_results": {"notes": ["They are fitted to E = −Σ J e·e over pairs of unit vectors, so a positive J favours parallel spins. There are 4 couplings, out to 9.4 Å, which take in those of longer bonds. The fit misses the energies by 0.00 meV per spin, where those energies span 0.05 meV per spin.", "All of one atom's couplings add up to: Mn +0.04 meV.", "Cooled in UppASD, the model ends in another collinear order, 0.01 meV per spin below this order. That gain is 25.9% of the cooled state's energy. In that state the Mn–Mn pairs at 7.90 Å that are parallel in this order have a mean cosine of −1.00, and the Mn–Mn pairs at 9.37 Å that are parallel in this order have a mean cosine of −1.00.", "In a classical Monte Carlo (UppASD) the cooled state orders at 0.08 K, against 0.20 K in mean field. Since that state isn't the collinear order that was calculated, neither of its temperatures is given as a value. In one direction its order has next to no stiffness, since its layers or chains are hardly coupled or since couplings cancel, and a lone layer or chain of such spins never quite orders. So the Monte Carlo's figure is only an estimate: the temperature at which the order spreads across the finite sample that was simulated, or across one of its layers. Whether and where the real crystal orders would depend on its anisotropy and on quantum fluctuations, which are left out.", "The remaining notes are on the crystal's structure and ground state.", "The magnetic order is undecided, since the lowest states are too close to rank with confidence."]}, "run_times": {"this_property": ["r²SCAN+U single point, 13 runs (spin-polarised): from 17 s (62 atoms, 12 k-points) to 46 s (124 atoms, 10 k-points) on 16 vCPUs (AMD EPYC), summing to 6.9 min.", "UppASD, classical Heisenberg Monte Carlo temperature scan with the model's ground state (2 spins and 12 couplings per cell, supercells of some thousands of spins): 21 s on 16 vCPUs (Intel Xeon).", "Together these used 1.9 vCPU-hours."]}}